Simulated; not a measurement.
{"material": "NiB on AlP(001)", "family": "metallic compounds on III–V and II–VI semiconductors", "design": {"semiconductor": "AlP", "face": "(001)", "contact": "NiB"}, "name": "NiB on AlP(001)", "semiconductor": "AlP", "semiconductor_face": "(001)", "contact": "NiB", "contact_structure": "relaxed from COD 9008947", "contact_space_group": "Cmcm", "spin": "none, so any magnetic order is left out", "terminating_element": null, "segregated_element": null, "method": "Periodic cells of alternating semiconductor and contact, each with two interfaces and its own orientation of the contact, which takes the strain. The learned potential PET-MAD chose each cell's endings and arrangement. Our DFT code then relaxed all but the semiconductor's middle in r²SCAN (PAW, 480 eV). A barrier joins r²SCAN's Fermi level to the bulk's HSE06 band edges through the electrostatic potential in that middle, with spin–orbit coupling in the valence edge. It and the interface energy are means of the cell's two interfaces. The interface energy is against the bulk semiconductor and the strained contact, whose strain energy is the learned potential's, at the chemical potentials given, which are in the middle of any range that is left free, and against the pure element for any added atoms. That with no reservoir has each cell at the potentials that favour it least, of those that the two crystals allow. A relaxation has settled once its forces are under 0.12 eV/Å and the next step promises under 0.03 eV, or once they are under 0.35 eV/Å and two steps have gained under 0.03 eV.", "check_against_measurements": {"summary": "This method failed its comparison with measurements on such contacts. Against 47 published barriers of cleanly laid contacts on III–V crystals, nearly all pure metals and two on an antimony-covered face, it was 0.30 eV off (root mean square), and 0.19 eV too low on average. The difference between two contacts on one crystal was 0.22 eV off, which is worse than the 0.17 eV of predicting none, though the difference between two semiconductors under one metal did beat that. These compounds, the ordered alloys and interface energies are unchecked. So these values are this method's, and aren't known to be a real contact's.", "properties": {}}, "notes": ["with one cell, the barrier is that of the arrangement found, and another search could give a different one", "every interface is clean and at 0 K; the search lets the outer 3 to 4 Å of each crystal mix, which for a reactive metal can take up most or all of the contact, as that may be only 11 Å thick", "the search is short and can miss the lowest arrangement, and the barriers have no image lowering or band bending", "the k-mesh is shifted to leave out the zone's centre, so states at a band's very edge aren't sampled; a negative barrier means that the Fermi level lies in the band, and its size is rough", "VASP supplied the band edges' small steps from the k-mesh to the true extrema, and the spin–orbit shift"], "caution": "Some of these results are doubtful; see the notes after them.", "electron_barrier_eV": 0.79, "hole_barrier_eV": 1.47, "hse06_band_gap_eV": 2.26, "interface_energy_J_per_m2": 0.8, "interface_energy_with_no_reservoir_J_per_m2": 1.57, "values_are": "means over the cells", "cells_without_a_result": 0, "barrier_standard_error_eV": 0.21, "barrier_standard_error_is": "from the difference between a cell's two interfaces", "chemical_potentials_against_the_elements_eV": {"Al": -0.75, "P": -0.75, "Ni": -0.25, "B": -0.25}, "cells": [{"contact_face": "(110)", "contact_strains_percent": [-1.7, -2.1], "area_angstrom2": 89.8, "formula": "Al48B64Ni81P54", "electron_barrier_eV": 0.79, "hole_barrier_eV": 1.47, "interface_energy_J_per_m2": 0.8, "rough_electron_barriers_at_the_semiconductors_upper_and_lower_faces_from_the_field_in_its_middle_eV": [1.0, 0.58], "depth_of_the_deepest_atom_whose_bonding_differs_from_the_bulks_angstrom": 4.1, "k_mesh": [4, 2, 1], "largest_force_eV_per_angstrom": 0.066, "relaxation_settled": true, "thickest_mixed_layer_angstrom": 1.2, "contact_atoms": 145, "contact_atoms_over_3.6_angstrom_from_the_semiconductors": 86, "structure_from_the_learned_potential": {"lattice_angstrom": [[7.738, 0.0, 0.0], [0.0, 11.608, 0.0], [-1.317, -3.758, 36.018]], "species": ["Ni", "Ni", "Ni", "Ni", "Ni", "Ni", "Ni", "Ni", "B", "B", "B", "B", "B", "B", "B", "B", "B", "B", "B", "B", "B", "B", "B", "B", "Ni", "Ni", "Ni", "Ni", "Ni", "Ni", "Ni", "Ni", "Ni", "Ni", "Ni", "Ni", "Ni", "Ni", "Ni", "Ni", "P", "P", "P", "P", "P", "P", "Ni", "Al", "Al", "Al", "Al", "Al", "Al", "P", "P", "P", "P", "P", "P", "Al", "Al", "Al", "Al", "Al", "Al", "P", "P", "P", "P", "P", "P", "Al", "Al", "Al", "Al", "Al", "Al", "P", "P", "P", "P", "P", "P", "Al", "Al", "Al", "Al", "Al", "Al", "P", "P", "P", "P", "P", "P", "Al", "Al", "Al", "Al", "Al", "Al", "P", "P", "P", "P", "P", "P", "Al", "Al", "Al", "Al", "Al", "Al", "P", "P", "P", "P", "P", "P", "Al", "Al", "Al", "Al", "Al", "Al", "P", "P", "P", "P", "P", "P", "Al", "Al", "Al", "Al", "Al", "Al", "P", "P", "P", "P", "P", "P", "Ni", "Ni", "Ni", "Ni", "Ni", "Ni", "Ni", "Ni", "Ni", "Ni", "Ni", "Ni", "Ni", "Ni", "Ni", "Ni", "B", "B", "B", "B", "B", "B", "B", "B", "B", "B", "B", "B", "B", "B", "B", "B", "Ni", "Ni", "Ni", "Ni", "Ni", "Ni", "Ni", "Ni", "Ni", "Ni", "Ni", "Ni", "Ni", "Ni", "Ni", "Ni", "B", "B", "B", "B", "B", "B", "B", "B", "B", "B", "B", "B", "B", "B", "B", "B", "Ni", "Ni", "Ni", "Ni", "Ni", "Ni", "Ni", "Ni", "Ni", "Ni", "Ni", "Ni", "Ni", "Ni", "Ni", "Ni", "B", "B", "B", "B", "B", "B", "B", "B", "B", "B", "B", "B", "B", "B", "B", "B", "Ni", "Ni", "Ni", "Ni", "Ni", "Ni", "Ni", "Ni"], "cartesian_positions_angstrom": [[4.482, 4.222, -14.214], [0.607, 4.213, -14.208], [0.613, 7.172, -14.198], [4.486, 7.175, -14.199], [4.501, 10.053, -14.141], [4.499, 1.284, -14.124], [0.63, 1.284, -14.106], [0.634, 10.093, -14.099], [2.567, 4.234, -13.388], [2.574, 7.156, -13.369], [6.45, 7.15, -13.369], [6.431, 4.231, -13.354], [2.6, 10.05, -13.32], [6.474, 10.058, -13.312], [6.47, 1.311, -13.304], [2.602, 1.308, -13.308], [1.61, 5.691, -13.039], [5.483, 5.688, -13.03], [1.624, 2.798, -12.983], [5.503, 2.795, -12.969], [1.633, 8.574, -12.954], [5.508, 8.573, -12.953], [5.535, 11.484, -12.873], [1.656, 11.502, -12.843], [3.556, 5.699, -12.382], [7.424, 5.686, -12.37], [3.596, 2.814, -12.332], [7.453, 2.812, -12.268], [7.468, 8.577, -12.244], [3.603, 8.567, -12.247], [3.618, 11.449, -12.129], [7.511, 11.516, -11.98], [1.557, 4.292, -11.582], [1.57, 7.062, -11.544], [5.472, 7.065, -11.54], [5.397, 4.3, -11.545], [5.519, 1.404, -11.435], [5.57, 9.962, -11.418], [1.704, 9.946, -11.411], [1.752, 1.493, -11.395], [7.57, 1.648, -10.377], [3.685, 9.828, -10.365], [7.556, 9.789, -10.35], [3.758, 2.078, -10.258], [0.262, 5.679, -10.261], [4.071, 5.848, -10.264], [4.234, 3.937, -9.113], [6.048, 5.824, -8.945], [2.129, 5.845, -8.913], [1.808, 1.872, -8.905], [1.815, 9.697, -8.897], [5.66, 9.695, -8.898], [5.763, 1.886, -8.877], [2.001, 3.852, -7.584], [5.889, 3.868, -7.52], [5.829, 7.748, -7.557], [1.961, 7.766, -7.537], [1.857, 11.597, -7.502], [5.713, 11.595, -7.498], [3.8, 0.0, -6.128], [3.918, 3.86, -6.158], [3.893, 7.742, -6.158], [-0.068, -0.004, -6.136], [0.081, 3.872, -6.144], [0.015, 7.748, -6.16], [3.869, 1.935, -4.788], [3.869, 5.804, -4.788], [3.869, 9.673, -4.788], [0.0, 1.935, -4.788], [0.0, 5.804, -4.788], [0.0, 9.673, -4.788], [5.804, 9.673, -3.42], [5.804, 1.935, -3.42], [5.804, 5.804, -3.42], [1.935, 9.673, -3.42], [1.935, 1.935, -3.42], [1.935, 5.804, -3.42], [5.804, 11.608, -2.052], [5.804, 3.869, -2.052], [5.804, 7.738, -2.052], [1.935, 11.608, -2.052], [1.935, 3.869, -2.052], [1.935, 7.738, -2.052], [0.0, 7.738, -0.684], [0.0, 0.0, -0.684], [0.0, 3.869, -0.684], [3.869, 7.738, -0.684], [3.869, 0.0, -0.684], [3.869, 3.869, -0.684], [0.0, 9.673, 0.684], [0.0, 1.935, 0.684], [0.0, 5.804, 0.684], [3.869, 9.673, 0.684], [3.869, 1.935, 0.684], [3.869, 5.804, 0.684], [1.935, 5.804, 2.052], [1.935, 9.673, 2.052], [1.935, 1.935, 2.052], [5.804, 5.804, 2.052], [5.804, 9.673, 2.052], [5.804, 1.935, 2.052], [1.935, 7.738, 3.42], [1.935, 11.608, 3.42], [1.935, 3.869, 3.42], [5.804, 7.738, 3.42], [5.804, 11.608, 3.42], [5.804, 3.869, 3.42], [3.869, 3.869, 4.788], [3.869, 7.738, 4.788], [3.869, 0.0, 4.788], [7.738, 3.869, 4.788], [7.738, 7.738, 4.788], [7.738, 0.0, 4.788], [3.867, 5.806, 6.163], [3.868, 9.671, 6.163], [3.871, 1.934, 6.152], [7.737, 5.806, 6.163], [7.736, 9.671, 6.163], [7.741, 1.934, 6.152], [5.807, 1.935, 7.517], [1.938, 1.934, 7.517], [5.802, 9.669, 7.537], [1.933, 5.808, 7.536], [5.802, 5.806, 7.536], [1.933, 9.669, 7.536], [5.815, 0.006, 8.888], [5.815, 3.863, 8.889], [1.946, 3.864, 8.888], [1.946, 0.004, 8.888], [1.924, 7.738, 8.923], [5.794, 7.737, 8.923], [0.013, 3.847, 10.269], [3.882, 3.847, 10.269], [3.882, 0.02, 10.269], [0.013, 0.02, 10.269], [3.858, 7.738, 10.314], [7.728, 7.738, 10.314], [3.833, 5.756, 11.662], [3.837, 9.719, 11.661], [7.706, 9.719, 11.661], [7.703, 5.756, 11.662], [7.728, 1.933, 11.653], [3.859, 1.933, 11.653], [1.937, 10.437, 12.811], [5.806, 10.437, 12.811], [5.806, 5.039, 12.813], [1.937, 5.039, 12.813], [5.817, 1.936, 12.816], [1.948, 1.936, 12.816], [1.975, 7.737, 13.04], [5.844, 7.737, 13.039], [3.874, 0.475, 13.592], [0.005, 0.475, 13.592], [0.005, 3.391, 13.593], [3.874, 3.391, 13.594], [3.862, 6.306, 13.788], [-0.007, 6.306, 13.788], [3.862, 9.172, 13.788], [-0.007, 9.172, 13.788], [1.961, 0.46, 14.251], [5.83, 0.46, 14.251], [5.83, 3.408, 14.252], [1.961, 3.408, 14.252], [5.822, 6.29, 14.424], [1.953, 6.29, 14.424], [1.953, 9.186, 14.423], [5.823, 9.186, 14.423], [0.984, 1.933, 14.693], [4.853, 1.933, 14.694], [4.858, 4.804, 14.725], [0.989, 4.804, 14.725], [4.858, 10.67, 14.726], [0.988, 10.67, 14.726], [4.855, 7.738, 14.827], [0.986, 7.738, 14.827], [6.812, 1.932, 15.501], [2.943, 1.932, 15.502], [2.947, 4.785, 15.553], [2.947, 10.689, 15.554], [6.816, 4.785, 15.552], [6.816, 10.689, 15.554], [6.822, 7.738, 15.634], [2.953, 7.738, 15.635], [1.02, 9.221, 16.358], [4.889, 9.22, 16.358], [1.02, 0.508, 16.315], [4.89, 0.508, 16.316], [1.02, 3.358, 16.314], [4.89, 3.358, 16.316], [1.02, 6.255, 16.357], [4.889, 6.255, 16.358], [6.849, 9.199, 17.167], [2.98, 9.199, 17.166], [6.862, 0.493, 17.127], [2.993, 0.493, 17.126], [6.862, 3.37, 17.125], [2.993, 3.37, 17.125], [6.85, 6.273, 17.165], [2.98, 6.272, 17.164], [5.92, 7.736, 17.542], [2.051, 7.736, 17.542], [5.926, 10.653, 17.517], [2.056, 10.653, 17.516], [5.925, 1.931, 17.498], [2.056, 1.931, 17.497], [5.926, 4.818, 17.514], [2.056, 4.818, 17.514], [4.032, 7.736, 18.32], [0.162, 7.736, 18.319], [4.033, 10.645, 18.303], [0.163, 10.646, 18.303], [4.035, 1.93, 18.289], [0.164, 1.93, 18.287], [4.034, 4.825, 18.302], [0.163, 4.824, 18.3], [2.092, 9.184, 19.127], [5.962, 9.183, 19.13], [2.093, 0.478, 19.106], [5.963, 0.477, 19.109], [2.093, 3.385, 19.102], [5.963, 3.386, 19.106], [2.091, 6.284, 19.123], [5.963, 6.288, 19.127], [0.197, 9.177, 19.917], [4.068, 9.176, 19.916], [0.199, 0.473, 19.889], [4.07, 0.472, 19.887], [0.198, 3.39, 19.887], [4.07, 3.388, 19.887], [0.198, 6.29, 19.915], [4.071, 6.288, 19.907], [7.0, 7.731, 20.299], [3.133, 7.73, 20.294], [7.005, 10.62, 20.275], [3.139, 10.62, 20.273], [7.006, 1.932, 20.251], [3.139, 1.933, 20.251], [7.005, 4.848, 20.273], [3.138, 4.843, 20.269], [5.113, 7.73, 21.111], [1.242, 7.725, 21.103], [5.104, 10.6, 21.091], [1.234, 10.6, 21.082], [5.098, 1.933, 21.057], [1.228, 1.938, 21.05], [5.113, 4.865, 21.085], [1.232, 4.861, 21.078]]}, "structure_relaxed_in_r2scan": {"lattice_angstrom": [[7.738, 0.0, 0.0], [0.0, 11.608, 0.0], [-1.347, -3.759, 36.063]], "species": ["Ni", "Ni", "Ni", "Ni", "Ni", "Ni", "Ni", "Ni", "B", "B", "B", "B", "B", "B", "B", "B", "B", "B", "B", "B", "B", "B", "B", "B", "Ni", "Ni", "Ni", "Ni", "Ni", "Ni", "Ni", "Ni", "Ni", "Ni", "Ni", "Ni", "Ni", "Ni", "Ni", "Ni", "P", "P", "P", "P", "P", "P", "Ni", "Al", "Al", "Al", "Al", "Al", "Al", "P", "P", "P", "P", "P", "P", "Al", "Al", "Al", "Al", "Al", "Al", "P", "P", "P", "P", "P", "P", "Al", "Al", "Al", "Al", "Al", "Al", "P", "P", "P", "P", "P", "P", "Al", "Al", "Al", "Al", "Al", "Al", "P", "P", "P", "P", "P", "P", "Al", "Al", "Al", "Al", "Al", "Al", "P", "P", "P", "P", "P", "P", "Al", "Al", "Al", "Al", "Al", "Al", "P", "P", "P", "P", "P", "P", "Al", "Al", "Al", "Al", "Al", "Al", "P", "P", "P", "P", "P", "P", "Al", "Al", "Al", "Al", "Al", "Al", "P", "P", "P", "P", "P", "P", "Ni", "Ni", "Ni", "Ni", "Ni", "Ni", "Ni", "Ni", "Ni", "Ni", "Ni", "Ni", "Ni", "Ni", "Ni", "Ni", "B", "B", "B", "B", "B", "B", "B", "B", "B", "B", "B", "B", "B", "B", "B", "B", "Ni", "Ni", "Ni", "Ni", "Ni", "Ni", "Ni", "Ni", "Ni", "Ni", "Ni", "Ni", "Ni", "Ni", "Ni", "Ni", "B", "B", "B", "B", "B", "B", "B", "B", "B", "B", "B", "B", "B", "B", "B", "B", "Ni", "Ni", "Ni", "Ni", "Ni", "Ni", "Ni", "Ni", "Ni", "Ni", "Ni", "Ni", "Ni", "Ni", "Ni", "Ni", "B", "B", "B", "B", "B", "B", "B", "B", "B", "B", "B", "B", "B", "B", "B", "B", "Ni", "Ni", "Ni", "Ni", "Ni", "Ni", "Ni", "Ni"], "cartesian_positions_angstrom": [[4.504, 4.219, -14.244], [0.629, 4.211, -14.234], [0.633, 7.178, -14.22], [4.506, 7.183, -14.225], [4.519, 10.067, -14.134], [4.515, 1.276, -14.142], [0.645, 1.281, -14.119], [0.647, 10.094, -14.1], [2.593, 4.24, -13.409], [2.599, 7.157, -13.393], [6.476, 7.147, -13.388], [6.465, 4.238, -13.396], [2.641, 10.053, -13.317], [6.507, 10.051, -13.314], [6.497, 1.319, -13.322], [2.628, 1.314, -13.32], [1.621, 5.695, -13.062], [5.496, 5.691, -13.065], [1.647, 2.797, -13.008], [5.531, 2.793, -13.016], [1.662, 8.58, -12.975], [5.535, 8.574, -12.971], [5.575, 11.488, -12.881], [1.696, 11.498, -12.865], [3.58, 5.695, -12.409], [7.443, 5.687, -12.385], [3.622, 2.835, -12.358], [7.484, 2.842, -12.294], [7.499, 8.537, -12.246], [3.627, 8.538, -12.264], [3.654, 11.49, -12.123], [7.542, 11.522, -12.023], [1.573, 4.294, -11.595], [1.595, 7.058, -11.556], [5.469, 7.054, -11.555], [5.426, 4.288, -11.58], [5.543, 1.464, -11.436], [5.585, 9.919, -11.418], [1.729, 9.92, -11.41], [1.769, 1.538, -11.383], [7.584, 1.632, -10.399], [3.7, 9.854, -10.371], [7.572, 9.829, -10.364], [3.759, 2.044, -10.288], [0.281, 5.682, -10.267], [4.06, 5.831, -10.278], [4.397, 3.898, -9.227], [6.059, 5.817, -8.966], [2.136, 5.826, -8.895], [1.808, 1.905, -8.903], [1.823, 9.691, -8.901], [5.674, 9.683, -8.907], [5.788, 1.877, -8.888], [1.957, 3.859, -7.546], [5.849, 3.866, -7.508], [5.825, 7.732, -7.565], [1.957, 7.759, -7.534], [1.864, 11.606, -7.518], [5.727, 11.588, -7.51], [3.806, -0.0, -6.145], [3.887, 3.858, -6.151], [3.892, 7.745, -6.165], [-0.058, -0.003, -6.149], [0.044, 3.871, -6.145], [0.01, 7.746, -6.168], [3.869, 1.935, -4.788], [3.869, 5.804, -4.788], [3.869, 9.673, -4.788], [0.0, 1.935, -4.788], [0.0, 5.804, -4.788], [0.0, 9.673, -4.788], [5.804, 9.673, -3.42], [5.804, 1.935, -3.42], [5.804, 5.804, -3.42], [1.935, 9.673, -3.42], [1.935, 1.935, -3.42], [1.935, 5.804, -3.42], [5.804, 11.608, -2.052], [5.804, 3.869, -2.052], [5.804, 7.738, -2.052], [1.935, 11.608, -2.052], [1.935, 3.869, -2.052], [1.935, 7.738, -2.052], [0.0, 7.738, -0.684], [0.0, 0.0, -0.684], [0.0, 3.869, -0.684], [3.869, 7.738, -0.684], [3.869, 0.0, -0.684], [3.869, 3.869, -0.684], [0.0, 9.673, 0.684], [0.0, 1.935, 0.684], [0.0, 5.804, 0.684], [3.869, 9.673, 0.684], [3.869, 1.935, 0.684], [3.869, 5.804, 0.684], [1.935, 5.804, 2.052], [1.935, 9.673, 2.052], [1.935, 1.935, 2.052], [5.804, 5.804, 2.052], [5.804, 9.673, 2.052], [5.804, 1.935, 2.052], [1.935, 7.738, 3.42], [1.935, 11.608, 3.42], [1.935, 3.869, 3.42], [5.804, 7.738, 3.42], [5.804, 11.608, 3.42], [5.804, 3.869, 3.42], [3.869, 3.869, 4.788], [3.869, 7.738, 4.788], [3.869, 0.0, 4.788], [7.738, 3.869, 4.788], [7.738, 7.738, 4.788], [7.738, 0.0, 4.788], [3.866, 5.805, 6.159], [3.866, 9.672, 6.159], [3.868, 1.934, 6.149], [7.735, 5.805, 6.159], [7.734, 9.672, 6.159], [7.738, 1.934, 6.148], [5.803, 1.935, 7.515], [1.933, 1.934, 7.516], [5.8, 9.668, 7.534], [1.93, 5.81, 7.534], [5.8, 5.809, 7.534], [1.93, 9.667, 7.534], [5.802, 0.007, 8.888], [5.803, 3.863, 8.887], [1.933, 3.863, 8.887], [1.932, 0.006, 8.888], [1.921, 7.739, 8.915], [5.79, 7.738, 8.915], [-0.0, 3.854, 10.264], [3.869, 3.852, 10.261], [3.868, 0.015, 10.263], [-0.001, 0.017, 10.265], [3.855, 7.737, 10.3], [7.723, 7.738, 10.299], [3.837, 5.766, 11.652], [3.836, 9.708, 11.652], [7.705, 9.708, 11.653], [7.705, 5.769, 11.653], [7.72, 1.936, 11.656], [3.85, 1.934, 11.652], [1.944, 10.429, 12.802], [5.812, 10.43, 12.801], [5.813, 5.048, 12.801], [1.944, 5.046, 12.803], [5.813, 1.932, 12.807], [1.946, 1.933, 12.808], [1.991, 7.738, 13.034], [5.86, 7.738, 13.033], [3.864, 0.472, 13.61], [-0.006, 0.473, 13.61], [-0.006, 3.394, 13.61], [3.865, 3.396, 13.609], [3.868, 6.306, 13.788], [-0.002, 6.306, 13.788], [3.867, 9.172, 13.788], [-0.002, 9.171, 13.788], [1.951, 0.466, 14.267], [5.821, 0.467, 14.267], [5.82, 3.4, 14.265], [1.95, 3.4, 14.265], [5.832, 6.286, 14.428], [1.962, 6.285, 14.429], [1.962, 9.191, 14.429], [5.832, 9.191, 14.428], [0.98, 1.933, 14.707], [4.848, 1.933, 14.708], [4.868, 4.808, 14.728], [0.998, 4.808, 14.729], [4.867, 10.667, 14.73], [0.999, 10.667, 14.73], [4.866, 7.738, 14.83], [0.996, 7.738, 14.832], [6.818, 1.933, 15.516], [2.95, 1.934, 15.516], [2.957, 4.774, 15.557], [2.957, 10.701, 15.56], [6.825, 4.774, 15.557], [6.826, 10.701, 15.559], [6.833, 7.739, 15.63], [2.964, 7.738, 15.63], [1.005, 9.216, 16.379], [4.875, 9.218, 16.377], [1.02, 0.502, 16.343], [4.888, 0.502, 16.344], [1.018, 3.363, 16.339], [4.888, 3.364, 16.343], [1.004, 6.256, 16.377], [4.874, 6.256, 16.377], [6.848, 9.202, 17.173], [2.978, 9.202, 17.173], [6.864, 0.497, 17.146], [2.994, 0.497, 17.147], [6.862, 3.369, 17.145], [2.993, 3.369, 17.142], [6.847, 6.272, 17.173], [2.978, 6.271, 17.17], [5.922, 7.737, 17.542], [2.052, 7.736, 17.542], [5.931, 10.658, 17.526], [2.061, 10.658, 17.527], [5.934, 1.932, 17.52], [2.065, 1.933, 17.521], [5.93, 4.816, 17.525], [2.061, 4.815, 17.523], [4.033, 7.736, 18.313], [0.163, 7.736, 18.314], [4.037, 10.64, 18.312], [0.167, 10.643, 18.312], [4.046, 1.933, 18.309], [0.174, 1.935, 18.309], [4.037, 4.83, 18.309], [0.165, 4.828, 18.308], [2.079, 9.182, 19.138], [5.95, 9.182, 19.139], [2.082, 0.474, 19.131], [5.951, 0.471, 19.132], [2.082, 3.394, 19.124], [5.951, 3.396, 19.133], [2.077, 6.284, 19.131], [5.948, 6.289, 19.137], [0.188, 9.167, 19.934], [4.058, 9.165, 19.929], [0.191, 0.469, 19.909], [4.061, 0.47, 19.903], [0.192, 3.398, 19.912], [4.058, 3.4, 19.907], [0.187, 6.298, 19.934], [4.059, 6.296, 19.926], [6.992, 7.731, 20.31], [3.123, 7.727, 20.305], [7.003, 10.614, 20.286], [3.133, 10.613, 20.283], [7.004, 1.935, 20.269], [3.134, 1.937, 20.267], [7.0, 4.859, 20.289], [3.131, 4.858, 20.288], [5.107, 7.726, 21.111], [1.238, 7.726, 21.107], [5.106, 10.602, 21.084], [1.239, 10.601, 21.085], [5.108, 1.937, 21.055], [1.237, 1.94, 21.059], [5.113, 4.864, 21.092], [1.234, 4.863, 21.085]]}}], "notes_on_the_results": {"notes": ["in cell 1 the two interfaces together are rich in the semiconductor's anions, as the search could choose among a face's endings and add atoms; a real contact with fewer to draw on could have another barrier", "the search could add or remove atoms at the chemical potentials given, as if from a reservoir, and the interface energy includes what that gained; had the two crystals been their only source, with pure elements left over, the same cells would give 1.57 J/m², or less if those elements reacted in turn"]}, "run_times": ["structure search with the learned potential PET-MAD, 8 runs (167 to 263 atoms): 946 to 1,679 s each on 16 vCPUs (AMD EPYC, Intel Xeon).", "r²SCAN relaxation in our DFT code (247 atoms): 791 s on 16 vCPUs (Intel Xeon).", "r²SCAN single point in our DFT code (247 atoms): 1,177 s on 16 vCPUs (AMD EPYC)."]}